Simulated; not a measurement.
{"formula": "La5FeZn2", "space_group": "Pbam", "property": "magnetic ground state among collinear orders", "method": {"name": "r²SCAN", "program": "dft", "known_error": "On metals of V to Ni other than oxides and halides in our tests, it told rightly whether a magnet has a net moment or is an antiferromagnet in 82 of 96, made strong magnets' net moments 14% too large on average, and gave moments to 13 of 22 that have no magnetic order. Its competing phases and elements may have used any of our builds. Put on one zero, their energies agreed within 0.13 meV per atom in nine of ten, but about one magnetic run in fifty ended in another state."}, "notes": ["The moments are spins alone, and a site's is that within a sphere whose radius is about 0.4 of its atom's shortest bond.", "A label such as La1 counts that element's sites, in the structure's order.", "r²SCAN puts the magnetic metals Cr, Fe and Co too low in energy beside many of their compounds, so one that has been made can seem unstable, most of all where that element is among its competing phases.", "Plain r²SCAN's moments in the antiferromagnetic metals that we tested were about right where the measured ones are large, but 1 to 2 μB too high where those are about 2 μB or less. Plain r²SCAN also gives moments, small or large, to many metals that have no magnetic order."], "caution": "Some of these results are doubtful; see the notes after them.", "structure": {"cell": {"a": 7.133, "b": 12.006, "c": 5.336}, "sites": [["La", "2a", 0, 0, 0], ["La", "4g", 0.1412, 0.3035, 0], ["La", "4h", 0.1642, 0.6033, 0.5], ["Fe", "2c", 0, 0.5, 0], ["Zn", "4h", 0.1045, 0.8634, 0.5]], "relaxed_in": "r²SCAN", "starting_structure": "a calculated one from the Alexandria database"}, "values": {"magnetic_order": "antiferromagnetic", "kind_of_order_is_decided_in_this_method": true, "net_moment_μB_per_formula_unit": 0.0, "site_moments_μB": {"La1": [0.15, -0.15], "La2": [0.07, -0.07], "Fe": [2.08, -2.08]}, "list_of_orders": [{"order": "the ground state's order (spins opposed in all of the Fe–Fe pairs at 5.34 Å and all at 6.98 Å)", "energy_meV_per_magnetic_atom": -32}, {"order": "spins opposed in none of the Fe–Fe pairs at 5.34 Å and all at 6.98 Å", "energy_meV_per_magnetic_atom": -23}, {"order": "spins opposed in none of the Fe–Fe pairs at 5.34 Å and half at 6.98 Å", "energy_meV_per_magnetic_atom": -8.0}, {"order": "spins opposed in all of the Fe–Fe pairs at 5.34 Å and half at 6.98 Å", "energy_meV_per_magnetic_atom": -3.6}, {"order": "parallel spins", "energy_meV_per_magnetic_atom": 0}]}, "ground_state": {"method": "r²SCAN", "program": "dft", "energy_above_hull_meV_per_atom": 103}, "notes_on_the_results": {"notes": ["By their coarse meshes of k-points, the list's energies can be several meV off.", "The crystal's relaxation moved far from the starting structure.", "Spins are opposed in all of the Fe–Fe pairs at 5.34 Å and in all at 6.98 Å.", "This is the lowest state found from 24 collinear starts. The list's distances and energies, per Fe, are from rougher runs with fewer k-points, on one structure close to the final one. With the two compared states relaxed and with the full k-points, this state lies 23 meV per Fe below parallel spins. The list leaves out further states, from +7.6 up."]}}